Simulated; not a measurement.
{"formula": "V3O5F", "space_group": "Pmn2_1", "property": "infrared spectrum", "method": {"name": "r²SCAN+U (U = 1 eV on V), from the harmonic vibrations at Γ and the Born charges, with those charges from Berry phases, and with the electronic permittivity in HSE06", "program": "dft", "known_error": "In our tests of r²SCAN on 200 measured infrared and Raman lines of 41 crystals, half of the frequencies were within 1.6% and nine in ten within 7%, soft ones worst, but no intensity was compared with a measurement; none of those tests was on a magnet."}, "notes": ["In our tests HSE06's electronic permittivity was 5% below the measured one in MnO, and 7 to 25% below PBEsol+U's in four oxides.", "By symmetry, the optical modes are 9A2, seen in Raman spectra alone; and 17A1 + 8B1 + 17B2, seen in both Raman and infrared spectra.", "Only a few kinds of bond are examined in naming a mode's motion, so it may also stretch others.", "The lines are at their harmonic, transverse frequencies. Stability away from Γ wasn't calculated. Intensities are areas, averaged over directions and for a mole of the formula as it's written. A relative one has the largest as 100, and is null where symmetry forbids the line. Brackets give the direction of the field that is absorbed. Only the main shares of the kinetic energy are given.", "The remaining notes are on the crystal's structure and ground state.", "In our tests on oxides, the gap in r²SCAN with a U missed measured ones by 0.5 eV on average, and was about as often too wide as too narrow.", "r²SCAN+U can choose the wrong magnetic order, or give one to a crystal that really has none."], "values": {"infrared_active_lines": 42, "strongest_line_cm-1": 516, "its_intensity_km_per_mol": 1609, "total_intensity_km_per_mol": 12199, "highest_polar_longitudinal_frequency_cm-1": 827, "lines": [{"frequency_cm-1": 98, "symmetry": "A2", "relative_intensity": null, "raman_active": true, "kinetic_energy": "V 75%, O 16%"}, {"frequency_cm-1": 113, "symmetry": "A2", "relative_intensity": null, "raman_active": true, "kinetic_energy": "V 69%, O 29%"}, {"frequency_cm-1": 115, "symmetry": "A1 (∥ c)", "relative_intensity": 0, "raman_active": true, "kinetic_energy": "V 59%, O 31%"}, {"frequency_cm-1": 142, "symmetry": "B1 (∥ a)", "relative_intensity": 8, "raman_active": true, "kinetic_energy": "V 81%, O 17%"}, {"frequency_cm-1": 144, "symmetry": "A1 (∥ c)", "relative_intensity": 0, "raman_active": true, "kinetic_energy": "O 63%, F 35%"}, {"frequency_cm-1": 148, "symmetry": "A1 (∥ c)", "relative_intensity": 0, "raman_active": true, "kinetic_energy": "O 53%, V 37%"}, {"frequency_cm-1": 154, "symmetry": "B2 (∥ b)", "relative_intensity": 0, "raman_active": true, "kinetic_energy": "O 48%, V 44%"}, {"frequency_cm-1": 173, "symmetry": "B2 (∥ b)", "relative_intensity": 3, "raman_active": true, "kinetic_energy": "O 45%, F 44%"}, {"frequency_cm-1": 186, "symmetry": "B2 (∥ b)", "relative_intensity": 2, "raman_active": true, "kinetic_energy": "V 44%, O 38%, F 17%"}, {"frequency_cm-1": 196, "symmetry": "A2", "relative_intensity": null, "raman_active": true, "kinetic_energy": "V 81%, O 18%"}, {"frequency_cm-1": 197, "symmetry": "B1 (∥ a)", "relative_intensity": 7, "raman_active": true, "kinetic_energy": "V 84%, O 15%"}, {"frequency_cm-1": 211, "symmetry": "B2 (∥ b)", "relative_intensity": 0, "raman_active": true, "kinetic_energy": "O 54%, V 38%"}, {"frequency_cm-1": 258, "symmetry": "A1 (∥ c)", "relative_intensity": 54, "raman_active": true, "kinetic_energy": "O 39%, V 34%, F 27%"}, {"frequency_cm-1": 266, "symmetry": "B2 (∥ b)", "relative_intensity": 58, "raman_active": true, "kinetic_energy": "O 49%, V 35%, F 16%"}, {"frequency_cm-1": 283, "symmetry": "A1 (∥ c)", "relative_intensity": 7, "raman_active": true, "kinetic_energy": "V 52%, O 25%, F 22%"}, {"frequency_cm-1": 299, "symmetry": "A1 (∥ c)", "relative_intensity": 0, "raman_active": true, "kinetic_energy": "V 54%, O 35%"}, {"frequency_cm-1": 304, "symmetry": "A2", "relative_intensity": null, "raman_active": true, "kinetic_energy": "F 57%, O 23%, V 21%"}, {"frequency_cm-1": 307, "symmetry": "B2 (∥ b)", "relative_intensity": 5, "raman_active": true, "kinetic_energy": "V 53%, O 42%"}, {"frequency_cm-1": 308, "symmetry": "B1 (∥ a)", "relative_intensity": 79, "raman_active": true, "kinetic_energy": "F 61%, V 22%, O 17%"}, {"frequency_cm-1": 335, "symmetry": "A1 (∥ c)", "relative_intensity": 1, "raman_active": true, "kinetic_energy": "O 56%, V 40%"}, {"frequency_cm-1": 341, "symmetry": "B2 (∥ b)", "relative_intensity": 0, "raman_active": true, "kinetic_energy": "O 37%, F 36%, V 27%"}, {"frequency_cm-1": 353, "symmetry": "A1 (∥ c)", "relative_intensity": 0, "raman_active": true, "kinetic_energy": "V 64%, O 35%"}, {"frequency_cm-1": 368, "symmetry": "B2 (∥ b)", "relative_intensity": 0, "raman_active": true, "kinetic_energy": "V 75%, O 19%"}, {"frequency_cm-1": 371, "symmetry": "A1 (∥ c)", "relative_intensity": 27, "raman_active": true, "kinetic_energy": "O 66%, V 21%"}, {"frequency_cm-1": 388, "symmetry": "B1 (∥ a)", "relative_intensity": 42, "raman_active": true, "kinetic_energy": "O 65%, V 19%, F 17%", "motion": "stretches V–O"}, {"frequency_cm-1": 390, "symmetry": "A2", "relative_intensity": null, "raman_active": true, "kinetic_energy": "O 67%, F 29%"}, {"frequency_cm-1": 391, "symmetry": "B2 (∥ b)", "relative_intensity": 14, "raman_active": true, "kinetic_energy": "O 72%, V 25%"}, {"frequency_cm-1": 400, "symmetry": "B1 (∥ a)", "relative_intensity": 5, "raman_active": true, "kinetic_energy": "O 86%", "motion": "stretches V–O"}, {"frequency_cm-1": 400, "symmetry": "A1 (∥ c)", "relative_intensity": 22, "raman_active": true, "kinetic_energy": "O 56%, V 23%, F 21%"}, {"frequency_cm-1": 403, "symmetry": "A2", "relative_intensity": null, "raman_active": true, "kinetic_energy": "O 72%, V 25%", "motion": "stretches V–O"}, {"frequency_cm-1": 411, "symmetry": "B2 (∥ b)", "relative_intensity": 10, "raman_active": true, "kinetic_energy": "V 63%, O 25%"}, {"frequency_cm-1": 420, "symmetry": "A2", "relative_intensity": null, "raman_active": true, "kinetic_energy": "O 92%", "motion": "stretches V–O"}, {"frequency_cm-1": 424, "symmetry": "B1 (∥ a)", "relative_intensity": 0, "raman_active": true, "kinetic_energy": "O 87%", "motion": "stretches V–O"}, {"frequency_cm-1": 425, "symmetry": "B2 (∥ b)", "relative_intensity": 1, "raman_active": true, "kinetic_energy": "O 82%"}, {"frequency_cm-1": 425, "symmetry": "A1 (∥ c)", "relative_intensity": 8, "raman_active": true, "kinetic_energy": "V 63%, O 33%"}, {"frequency_cm-1": 444, "symmetry": "A1 (∥ c)", "relative_intensity": 16, "raman_active": true, "kinetic_energy": "O 51%, F 28%, V 21%"}, {"frequency_cm-1": 449, "symmetry": "B2 (∥ b)", "relative_intensity": 1, "raman_active": true, "kinetic_energy": "V 43%, O 30%, F 27%"}, {"frequency_cm-1": 489, "symmetry": "B1 (∥ a)", "relative_intensity": 11, "raman_active": true, "kinetic_energy": "O 90%", "motion": "stretches V–O"}, {"frequency_cm-1": 492, "symmetry": "A2", "relative_intensity": null, "raman_active": true, "kinetic_energy": "O 93%", "motion": "stretches V–O"}, {"frequency_cm-1": 516, "symmetry": "A1 (∥ c)", "relative_intensity": 100, "raman_active": true, "kinetic_energy": "O 82%, V 17%", "motion": "stretches V–O"}, {"frequency_cm-1": 539, "symmetry": "B2 (∥ b)", "relative_intensity": 31, "raman_active": true, "kinetic_energy": "O 88%", "motion": "stretches V–O"}, {"frequency_cm-1": 551, "symmetry": "A2", "relative_intensity": null, "raman_active": true, "kinetic_energy": "O 89%", "motion": "stretches V–O"}, {"frequency_cm-1": 552, "symmetry": "B1 (∥ a)", "relative_intensity": 33, "raman_active": true, "kinetic_energy": "O 90%", "motion": "stretches V–O"}, {"frequency_cm-1": 557, "symmetry": "A1 (∥ c)", "relative_intensity": 18, "raman_active": true, "kinetic_energy": "O 78%, V 20%", "motion": "stretches V–O"}, {"frequency_cm-1": 566, "symmetry": "B2 (∥ b)", "relative_intensity": 55, "raman_active": true, "kinetic_energy": "O 79%, V 20%", "motion": "stretches V–O"}, {"frequency_cm-1": 599, "symmetry": "A1 (∥ c)", "relative_intensity": 70, "raman_active": true, "kinetic_energy": "O 83%, V 17%", "motion": "stretches V–O"}, {"frequency_cm-1": 657, "symmetry": "B2 (∥ b)", "relative_intensity": 41, "raman_active": true, "kinetic_energy": "O 88%", "motion": "stretches V–O"}, {"frequency_cm-1": 678, "symmetry": "A1 (∥ c)", "relative_intensity": 15, "raman_active": true, "kinetic_energy": "O 91%", "motion": "stretches V–O"}, {"frequency_cm-1": 717, "symmetry": "B2 (∥ b)", "relative_intensity": 6, "raman_active": true, "kinetic_energy": "O 79%, V 20%", "motion": "stretches V–O"}, {"frequency_cm-1": 754, "symmetry": "A1 (∥ c)", "relative_intensity": 0, "raman_active": true, "kinetic_energy": "O 90%", "motion": "stretches V–O"}, {"frequency_cm-1": 758, "symmetry": "B2 (∥ b)", "relative_intensity": 4, "raman_active": true, "kinetic_energy": "O 93%", "motion": "stretches V–O"}]}, "structure": {"cell": {"a": 2.986, "b": 4.541, "c": 13.613}, "sites": [["V", "2a", 0, 0.2031, 0], ["V", "2a", 0, 0.2118, 0.3139], ["V", "2a", 0, 0.2915, 0.6569], ["O", "2a", 0, 0.5162, 0.2242], ["O", "2a", 0, 0.5741, 0.5506], ["O", "2a", 0, 0.9275, 0.0883], ["O", "2a", 0, 0.9543, 0.4208], ["O", "2a", 0, 0.9727, 0.7559], ["F", "2a", 0, 0.5593, 0.8863]], "relaxed_in": "r²SCAN+U (U = 1 eV on V)", "starting_structure": "a calculated one from the Materials Project"}, "ground_state": {"method": "r²SCAN+U", "program": "dft", "energy_above_hull_meV_per_atom": 0, "magnetic_order": "ferromagnetic"}, "notes_on_the_results": {"notes": ["The Born charges, as means over directions and each element's atoms, are 4.43 for V, −2.31 for O and −1.72 for F. A line's dipole needn't follow from the mean Born charges, since their principal values run from 1.80 to 6.41 for V, from −6.39 to −0.40 for O and from −2.80 to −0.70 for F."]}, "run_times": {"this_property": ["r²SCAN+U finite-difference Γ-point phonons with their ground state (18 atoms, 192 k-points, spin-polarised): 36 min on 16 vCPUs (Intel Xeon).", "r²SCAN+U single point with Berry-phase polarisation, 37 runs (18 atoms, 312 k-points, spin-polarised): 21 s to 2.9 min each on 16 vCPUs, summing to 51 min.", "HSE06 single point (18 atoms, 48 k-points, spin-polarised): 18 min on 16 vCPUs (AMD EPYC).", "HSE06 DFPT permittivity and Born charges with their ground state (18 atoms, 48 k-points, further k-points of its own for the field's response, spin-polarised): 9.3 min on 32 vCPUs (Intel Xeon).", "Together these used 33 vCPU-hours."]}}